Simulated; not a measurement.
{"formula": "Mg3InSn2", "space_group": "C2/c", "property": "electric field gradients and quadrupole couplings", "method": {"name": "r²SCAN", "program": "dft", "known_error": "In our tests on 74 crystals, 83 quadrupole couplings of various elements lay typically 10% from the measured ones, and within 25% four times in five, though small ones can be far off."}, "notes": ["The gradients are for atoms at rest. Vzz is the tensor's principal value of largest size. A coupling is the size of eQVzz/h, for the isotope's tabulated quadrupole moment Q (Stone, IAEA, INDC(NDS)-0833, 2021). A site's number counts its element's sites in the structure's order.", "Spin–orbit coupling is left out, which can move the gradients at and beside In and Sn. In our tests it moved some heavy elements' by next to nothing, and Bi's in Bi₂Se₃ by over half.", "The remaining notes are on the crystal's structure and ground state.", "r²SCAN puts grey tin, the reference for Sn, about 0.1 eV per atom too far below white tin, the metal (against the real difference in Mehl et al., arXiv:2010.07168). So a metal's formation energy can be about 0.1 eV too high for each Sn atom, as our fit to measured intermetallics also finds, with a wide scatter. That changes its energy above the hull only where elemental Sn is a competing phase."], "caution": "Some of these results are doubtful; see the notes after them.", "structure": {"cell": {"a": 14.303, "b": 6.071, "c": 6.877, "beta": 103.78}, "sites": [["Mg", "4e", 0, 0.2317, 0.25], ["Mg", "8f", 0.1697, 0.5021, 0.084], ["In", "4e", 0, 0.7179, 0.25], ["Sn", "8f", 0.152, -0.0022, 0.5786]], "relaxed_in": "r²SCAN", "starting_structure": "a calculated one from the Alexandria database"}, "values": {"sites": {"Mg1": {"Vzz_1e21_V_per_m2": 0.8, "asymmetry": 0.14, "isotope": "25Mg", "quadrupole_coupling_size_MHz": 3.87, "highest_NQR_line_MHz": 1.16}, "Mg2": {"Vzz_1e21_V_per_m2": 0.23, "asymmetry": 0.83, "isotope": "25Mg", "quadrupole_coupling_size_MHz": 1.13, "highest_NQR_line_MHz": 0.306}, "In": {"Vzz_1e21_V_per_m2": -8.45, "asymmetry": 0.61, "Vzz_axis": "along b (towards a neighbouring Mg)", "isotope": "115In", "quadrupole_coupling_size_MHz": 158, "highest_NQR_line_MHz": 25.5}, "Sn": {"Vzz_1e21_V_per_m2": 14.9, "asymmetry": 0.2}}}, "ground_state": {"method": "r²SCAN", "program": "dft", "energy_above_hull_meV_per_atom": 125, "magnetic_order": "none"}, "notes_on_the_results": {"notes": ["By Löwdin's projections, In's p orbital along the axis of Vzz holds 1.02 electrons, and the two across it 0.83 each on average. These counts move charge from anions to cations, so they compare only between sites with like neighbours, and to about 0.03 electron. In our tests an imbalance of under 0.2 electron followed the gradient poorly.", "At Mg1, Mg2 and Sn, a coarser mesh of k-points may change the gradient by up to a quarter, or by 0.04 × 10²¹ V/m² where it is small.", "Where the asymmetry is near 1, Vzz's sign and axis say little.", "The remaining notes are on the crystal's structure and ground state.", "Another structure of this formula, one from Alexandria in space group Cmmm, lies 29 meV per atom below the crystal."]}, "run_times": {"this_property": ["r²SCAN single point with electric field gradients, 2 runs (12 atoms): 17 s (360 k-points) and 29 s (720 k-points) on 16 vCPUs (Intel Xeon).", "r²SCAN single point (12 atoms, 360 k-points): 28 s on 16 vCPUs (Intel Xeon).", "Together these used 20 vCPU-minutes."]}}